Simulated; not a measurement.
{"formula": "Ca5AgAu4", "space_group": "P4/mmm", "property": "electric field gradients and quadrupole couplings", "method": {"name": "r²SCAN", "program": "dft", "known_error": "In our tests on 74 crystals, 83 quadrupole couplings of various elements lay typically 10% from the measured ones, and within 25% four times in five, though small ones can be far off."}, "notes": ["Spin–orbit coupling is left out, which can move the gradients at and beside Au. In our tests it moved some heavy elements' by next to nothing, and Bi's in Bi₂Se₃ by over half."], "caution": "Some of these results are doubtful; see the notes after them.", "structure": {"cell": {"a": 3.623, "c": 18.111}, "sites": [["Ca", "1a", 0, 0, 0], ["Ca", "2g", 0, 0, 0.1982], ["Ca", "2g", 0, 0, 0.3945], ["Ag", "1d", 0.5, 0.5, 0.5], ["Au", "2h", 0.5, 0.5, 0.0992], ["Au", "2h", 0.5, 0.5, 0.2986]], "relaxed_in": "r²SCAN", "starting_structure": "a calculated one from the Alexandria database"}, "values": {"sites": null}, "ground_state": {"method": "r²SCAN", "program": "dft", "energy_above_hull_meV_per_atom": 36, "magnetic_order": "none"}, "notes_on_the_results": {"notes": ["The gradients are for atoms at rest. Vzz is the tensor's principal value of largest size, in 10²¹ V/m², and η its asymmetry. C_Q is the size of eQVzz/h, for ¹⁹⁷Au, which has spin 3/2 and Q = +547 mb (Stone, IAEA, INDC(NDS)-0833, 2021). A site's number counts its element's sites in the structure's order. None is given as a value, since a gradient at Au didn't settle.", "The gradient at Au1 didn't settle, since its Vzz of about +0.16 changes by 0.58 on a coarser mesh of k-points.", "The gradient at Au2 didn't settle, since its Vzz of about +0.04 changes by 0.48 on a coarser mesh of k-points.", "Vzz at other sites: Ca1 under 0.005 in size, Ca2 +0.05, Ca3 −0.04, Ag −0.07. Vzz at Ca and Ag is unsure, since it changes much with the k-points.", "At another element's site that isn't called unsure, a coarser mesh of k-points may change the gradient by up to a quarter, or by 0.04 × 10²¹ V/m² where it is small."]}, "run_times": {"this_property": ["r²SCAN single point with electric field gradients, 2 runs (10 atoms, 800 eV cutoff): 36 s (1,734 k-points) and 37 s (784 k-points) on 16 vCPUs (AMD EPYC)."]}}